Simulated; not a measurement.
{"formula": "CuMg14NiO16", "space_group": "Pmmm", "property": "magnetic ordering temperature, exchange couplings and magnons", "method": {"name": "r²SCAN linear response, with a classical Monte Carlo", "program": "The DFT code and UppASD 6.0.2"}, "notes": ["The spins are turned slightly, with all the electrons free to relax, and the energy is mapped on E = −Σ J e·e over pairs of unit vectors, so a positive J favours parallel spins.", "The magnons are from linear spin-wave theory without anisotropy.", "The response leaves out the U with which the crystal was relaxed.", "The Curie–Weiss temperature is much rougher than an ordering temperature, and can have the wrong sign where couplings compete.", "A coupling's neighbours are the number of such pairs that an atom of its first site has, on average.", "The remaining notes are on the crystal's structure and ground state.", "In our tests on ten oxides and oxychlorides of divalent Cu, the gap in r²SCAN with a U missed measured ones by 0.4 eV on average, and was from 1.0 too narrow to 0.4 too wide.", "r²SCAN+U can choose the wrong magnetic order, or give one to a crystal that really has none.", "Where Cu is beyond divalent, the gap and the moments can be false: r²SCAN with a U gave both to LaCuO₃, whose films are paramagnetic metals (Wang et al., arXiv:2504.07369, 2025).", "With a U, an order of the d orbitals can distort a crystal far more than it really does."], "caution": "Some of these results are doubtful; see the notes after them.", "structure": {"cell": {"a": 4.2, "b": 8.347, "c": 8.478}, "sites": [["Cu", "1a", 0, 0, 0], ["Mg", "1c", 0, 0, 0.5], ["Mg", "1e", 0, 0.5, 0], ["Mg", "2o", 0.5, 0.2476, 0], ["Mg", "2p", 0.5, 0.2508, 0.5], ["Mg", "2s", 0.5, 0, 0.2512], ["Mg", "2t", 0.5, 0.5, 0.2511], ["Mg", "4u", 0, 0.2483, 0.2518], ["Ni", "1g", 0, 0.5, 0.5], ["O", "1b", 0.5, 0, 0], ["O", "1d", 0.5, 0, 0.5], ["O", "1f", 0.5, 0.5, 0], ["O", "1h", 0.5, 0.5, 0.5], ["O", "2m", 0, 0.2443, 0], ["O", "2n", 0, 0.2516, 0.5], ["O", "2q", 0, 0, 0.2604], ["O", "2r", 0, 0.5, 0.2465], ["O", "4v", 0.5, 0.2503, 0.2495]], "relaxed_in": "r²SCAN+U (U = 3 eV on Cu and 2.4 eV on Ni)", "starting_structure": "a calculated one from the Materials Project"}, "values": {"neel_temperature_K": null, "mean_field_temperature_K": 234, "curie_weiss_temperature_K": -197, "model_keeps_the_order": true, "magnon_bandwidth_meV": 67, "fastest_magnon_speed_km_per_s": 31, "slowest_magnon_speed_km_per_s": 7.9, "mean_spins_with_what_they_induce_μB": {"Cu": 0.89, "Ni": 1.94}, "chief_couplings": [{"pair": "Cu–Cu", "distance_Å": 4.2, "neighbours": 2, "spins": "opposed", "J_meV": -5.1}, {"pair": "Ni–Ni", "distance_Å": 4.2, "neighbours": 2, "spins": "opposed", "J_meV": -29.2}, {"pair": "Cu–Ni", "distance_Å": 5.95, "neighbours": 4, "spins": "opposed", "J_meV": -0.7}]}, "ground_state": {"method": "r²SCAN+U", "program": "dft", "energy_above_hull_meV_per_atom": 13, "magnetic_order": "antiferromagnetic"}, "notes_on_the_results": {"notes": ["In this calculation it is an insulator.", "All of one atom's couplings add up to: Cu +12.1, Ni +62.7 meV. In such a sum each counts as positive where it favours this order. The model fades them out between 7 and 14 Å, and each sum is of the faded ones, though the chief couplings are given whole. In the model, parallel spins lie 37 meV per spin above this order, with the structure held.", "In the model this order is stable against every small turn, so no spiral, canting or other order lies lower.", "In a classical Monte Carlo (UppASD) it orders at 41 K, against 234 K in mean field. Many other orders have almost the same energy, and the order in which the simulated sample began may only be frozen in, so the Monte Carlo's figure is an upper bound.", "The response is on a k-mesh of 54 points, with a smearing of 0.05 eV.", "With the same couplings, quantum spins that all had one S would have mean-field and Curie–Weiss temperatures (S + 1)/S times as large as these classical ones. But the model's moments differ in size, and if the real spins do too, no such factor holds.", "For Cr, Mn, Fe and Ni, r²SCAN's couplings are usually too strong (judging by Alaei et al., arXiv:2504.15764). Classical spins order too low, which partly hides that in the temperature.", "On Cu, r²SCAN's magnons are probably too high, as Sr₂CuO₂Cl₂'s are by nearly half.", "The remaining notes are on the crystal's structure and ground state.", "The crystal's relaxation began in space group P4/mmm with 32 atoms in the primitive cell, and didn't keep that symmetry."]}, "run_times": {"this_property": ["r²SCAN single point (64 atoms, 36 k-points, spin-polarised, light settings): 45 s on 16 vCPUs (AMD EPYC).", "r²SCAN single point with exchange couplings (64 atoms, 54 k-points, spin-polarised): 6.9 min on 16 vCPUs (Intel Xeon).", "UppASD, classical Heisenberg Monte Carlo temperature scan with the model's ground state and spin waves (4 spins and 164 couplings per cell, supercells of some thousands of spins): 2.2 min on 2 vCPUs (AMD EPYC).", "Together these used 2.1 vCPU-hours."]}}